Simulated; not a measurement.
{"formula": "SrIn4Ge2", "space_group": "Cmmm", "property": "relaxed structure and formation energy", "method": {"name": "r²SCAN", "program": "dft", "known_error": "On alloys and other crystals with few anions or none in our tests, it missed measured formation enthalpies by 0.05 eV per atom and volumes by 1.5% on average. Its competing phases and elements may have used any of our builds. Put on one zero, their energies agreed within 0.13 meV per atom in nine of ten, but about one magnetic run in fifty ended in another state."}, "notes": ["A learned potential took the relaxation's first steps, and DFT finished it. No distortion of lower symmetry was looked for, except any that an order of spins or orbitals brings, so the crystal may be unstable against one.", "The hull is built from a list of measured and predicted phases of these elements, in the same method. Most of those were relaxed by a learned potential and then loosely by DFT, which in a few left the potential's cell as it was.", "The states at the Fermi level are averaged over about 0.1 eV.", "A label such as In1 counts that element's sites, in the structure's order.", "The formation energy is relative to fcc Sr (ferromagnetic in r²SCAN, unlike the real metal; the moments lower that metal by about 8 meV per Sr atom), tetragonal In and diamond Ge.", "Our list of phases has no other structure of this formula, so none was compared."], "values": {"formation_energy_eV_per_atom": -0.174, "energy_above_hull_meV_per_atom": 121, "cohesive_energy_eV_per_atom": 2.91, "band_gap_eV": 0.0, "states_at_fermi_level_per_eV_per_atom": 0.45, "unenhanced_sommerfeld_coefficient_mJ_per_K2_per_mol_of_atoms": 1.07, "density_g_per_cm3": 6.27, "volume_Å3_per_atom": 26.19, "magnetic_order": "none", "dimensions_of_bonding": 3, "is_polar": false, "nearest_neighbours_Å": {"Ge–Ge": 2.47, "In–Ge": 2.97, "Sr–Ge": 3.43}, "neighbours": {"Sr": "8 Ge at 3.43 Å and 8 In (4 at 3.91 and 4 at 3.92 Å)", "In1": "2 Ge at 3.01 Å, 8 In (4 at 3.20, 2 at 3.41 and 2 at 3.44 Å) and 2 Sr at 3.91 Å", "In2": "2 Ge at 2.97 Å, 8 In (4 at 3.20, 2 at 3.43 and 2 at 3.44 Å) and 2 Sr at 3.92 Å", "Ge": "1 Ge at 2.47 Å, 4 In (2 at 2.97 and 2 at 3.01 Å) and 4 Sr at 3.43 Å"}, "lowest_mixture_of_other_formulas": [{"formula": "SrIn6", "space_group": "P4/nbm", "share_of_atoms": 0.5, "formation_energy_eV_per_atom": -0.297, "structure_is_from": "Alexandria"}, {"formula": "SrIn2Ge2", "space_group": "P-3m1", "share_of_atoms": 0.357, "formation_energy_eV_per_atom": -0.412, "structure_is_by_analogy": true}, {"formula": "Ge", "share_of_atoms": 0.143}], "energy_above_that_mixture_meV_per_atom": 121}, "structure": {"cell": {"a": 4.484, "b": 17.926, "c": 4.562}, "sites": [["Sr", "2a", 0, 0, 0], ["In", "4i", 0, 0.3215, 0], ["In", "4j", 0, 0.1776, 0.5], ["Ge", "4j", 0, 0.4312, 0.5]], "relaxed_in": "r²SCAN", "before_relaxation": {"source": "a calculated one from the Alexandria database", "space_group": "Cmmm", "cell": {"a": 4.549, "b": 18.322, "c": 4.543}, "sites": [["Sr", "2a", 0, 0, 0], ["In", "4i", 0, 0.3219, 0], ["In", "4j", 0, 0.1774, 0.5], ["Ge", "4j", 0, 0.4322, 0.5]]}}, "notes_on_the_results": {"notes": ["No moments survive from a start with parallel spins."]}, "run_times": {"relaxation_and_ground_state": ["The learned potential PET-MAD, first guess at the structure, which DFT may not use (7 atoms): 14 s on 4 vCPUs (AMD EPYC).", "r²SCAN single point, 3 runs (7 atoms): from 7 s (48 k-points, spin-polarised) to 14 s (160 k-points, spin-polarised, light settings) on 4 vCPUs (AMD EPYC), summing to 30 s.", "r²SCAN relaxation, 2 runs (7 atoms, 7 steps): 15 s (216 k-points) and 20 s (540 k-points) on 16 vCPUs (AMD EPYC).", "r²SCAN single point with band energies (7 atoms, 280 k-points, bands at 220 k-points): 8 s on 16 vCPUs (AMD EPYC).", "Together these used 14 vCPU-minutes."]}}